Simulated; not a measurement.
{"formula": "CsCeSnSe3", "space_group": "P2_1/m", "property": "electric field gradients and quadrupole couplings", "method": {"name": "r²SCAN+rVV10", "program": "dft", "known_error": "In our tests on 74 crystals, none a known magnet or with a U, 83 quadrupole couplings lay typically 10% from the measured ones, but small ones can be far off, and in four salts with nearly degenerate d orbitals Fe's Mössbauer splittings were mostly 1.6 to 3 times too large."}, "notes": ["The gradients are for atoms at rest. Vzz is the tensor's principal value of largest size. A coupling is the size of eQVzz/h, for the isotope's tabulated quadrupole moment Q (Stone, IAEA, INDC(NDS)-0833, 2021). A site's number counts its element's sites in the structure's order.", "Spin–orbit coupling is left out, which can move the gradients at and beside Ce and Sn. In our tests it moved some heavy elements' by next to nothing, and Bi's in Bi₂Se₃ by over half.", "The gradients are those of the magnetic state, whose order, uneven filling of the orbitals or slight distortion can give a site a gradient or an asymmetry that the structure's symmetry forbids. Where it makes a site's atoms differ, the largest is given. An NQR line leaves out the hyperfine field of that order, which would split it.", "The remaining notes are on the crystal's structure and ground state.", "r²SCAN leaves the 4f electron of trivalent Ce at the Fermi level, which can make an insulator a metal. A partly filled 4f shell has several states in r²SCAN, and a calculation can end in one that is up to 0.1 eV per atom above the lowest.", "Beside the open 4f shell of trivalent Ce, Eu or Yb, the gap in r²SCAN+rVV10 usually opens at the 4f levels, and was 4 to 8 times too narrow in our tests on five oxides.", "r²SCAN+rVV10 can choose the wrong magnetic order, or give one to a crystal that really has none."], "caution": "Some of these results are doubtful; see the notes after them.", "structure": {"cell": {"a": 9.198, "b": 4.28, "c": 11.687, "beta": 108.77}, "sites": [["Cs", "2e", 0.2361, 0.25, 0.2738], ["Ce", "2e", 0.6436, 0.25, 0.1534], ["Sn", "2e", 0.1356, 0.25, 0.5605], ["Se", "2e", 0.1123, 0.25, 0.7792], ["Se", "2e", 0.5888, 0.25, 0.8923], ["Se", "2e", 0.6635, 0.25, 0.4166]], "relaxed_in": "r²SCAN+rVV10", "starting_structure": "a calculated one from the Alexandria database"}, "values": {"sites": {"Cs": {"Vzz_1e21_V_per_m2": -6.59, "asymmetry": 0.33, "Vzz_axis": "at 45° to its shortest bond (to Se)", "isotope": "133Cs", "quadrupole_coupling_size_MHz": 0.547, "highest_NQR_line_MHz": 0.116}, "Ce": {"Vzz_1e21_V_per_m2": null}, "Sn": {"Vzz_1e21_V_per_m2": -11.9, "asymmetry": 0.15}, "Se1": {"Vzz_1e21_V_per_m2": 23.8, "asymmetry": 0.07}, "Se2": {"Vzz_1e21_V_per_m2": 1.73, "asymmetry": 0.14}, "Se3": {"Vzz_1e21_V_per_m2": -18.3, "asymmetry": 0.86}}}, "ground_state": {"method": "r²SCAN+rVV10", "program": "dft", "energy_above_hull_meV_per_atom": 23, "magnetic_order": "ferromagnetic", "kind_of_order_is_decided_in_this_method": false}, "notes_on_the_results": {"notes": ["In 10²¹ V/m², Vzz comes out as +3.19 (asymmetry 0.21) at Ce. That isn't given as a value, since the f shell may be partly filled, and this calculation can't be relied on for which of its orbitals are filled.", "Where the asymmetry is near 1, Vzz's sign and axis say little.", "The remaining notes are on the crystal's structure and ground state.", "The magnetic order is undecided, since the lowest states are too close to rank with confidence."]}, "run_times": {"this_property": ["r²SCAN+rVV10 single point with electric field gradients (12 atoms, 48 k-points, spin-polarised): 72 s on 16 vCPUs (Intel Xeon)."]}}